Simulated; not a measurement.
{"formula": "Ba4Ag2Mn2O2(AsO3)(AsO4)3", "space_group": "P1", "property": "magnetic ground state among collinear orders", "method": {"name": "r²SCAN+U (U = 1.7 eV on Mn)", "program": "dft", "known_error": "On oxides and halides with a U in our tests, it told rightly whether a magnet has a net moment or is an antiferromagnet in 158 of 184, missed measured ordered moments by 0.3 μB on average, and gave an order to 10 of 11 that really have none. Its competing phases and elements may have used any of our builds. Put on one zero, their energies agreed within 0.13 meV per atom in nine of ten, but about one magnetic run in fifty ended in another state."}, "notes": ["The moments are spins alone, and a site's is that within a sphere whose radius is about 0.4 of its atom's shortest bond.", "A label such as Mn1 counts that element's sites, in the structure's order.", "In our tests on oxides, the gap in r²SCAN with a U missed measured ones by 0.5 eV on average, and was about as often too wide as too narrow."], "caution": "Some of these results are doubtful; see the notes after them.", "structure": {"cell": {"a": 5.875, "b": 8.748, "c": 9.558, "alpha": 63.96, "beta": 90.03, "gamma": 90.14}, "sites": [["Ag", "1a", 0, 0, 0], ["Ag", "1a", 0.5252, 0.6663, 1.0021], ["Ba", "1a", 0.5455, 0.0705, 0.7359], ["Ba", "1a", 0.5332, 0.6147, 0.594], ["Ba", "1a", 0.9908, 0.0513, 0.3957], ["Ba", "1a", 1.0261, 0.5991, 0.2656], ["Mn", "1a", 0.2552, 0.3377, -0.002], ["Mn", "1a", 0.7586, 0.338, 0.9987], ["As", "1a", 0.0244, 0.7475, 0.8083], ["As", "1a", 0.5035, 0.3182, 0.3269], ["As", "1a", 0.4904, 0.9301, 0.1928], ["As", "1a", 1.0175, 0.3401, 0.679], ["O", "1a", -0.0925, 0.7892, 0.9587], ["O", "1a", 0.2558, 0.2934, 0.7916], ["O", "1a", 0.2667, 0.3639, 0.2125], ["O", "1a", 0.2803, 0.8548, 0.3254], ["O", "1a", 0.503, 0.1088, 0.4493], ["O", "1a", 0.5062, 0.48, 0.914], ["O", "1a", 0.4976, 0.4396, 0.4236], ["O", "1a", 0.5069, 0.1489, 0.1005], ["O", "1a", 0.4202, 0.8771, 0.0464], ["O", "1a", 0.7373, 0.8475, 0.2834], ["O", "1a", 0.7448, 0.3657, 0.2162], ["O", "1a", 0.774, 0.303, 0.7883], ["O", "1a", 0.7961, 0.8121, 0.6808], ["O", "1a", 1.004, 0.5192, 0.9073], ["O", "1a", 1.0068, 0.1923, 0.0808], ["O", "1a", 1.0189, 0.5482, 0.5555], ["O", "1a", 1.002, 0.2113, 0.5897]], "relaxed_in": "r²SCAN+U (U = 1.7 eV on Mn)", "starting_structure": "a calculated one from the Materials Project"}, "values": {"magnetic_order": "ferromagnetic", "kind_of_order_is_decided_in_this_method": false, "net_moment_μB_per_formula_unit": 8.0, "magnetisation_T": 0.21, "site_moments_μB": {"Mn1": 3.32, "Mn2": 3.32, "O14": 0.04, "O15": -0.04}, "list_of_orders": [{"order": "spins opposed in none of the Mn1–Mn2 pairs at 2.92 Å, all of the Mn1–Mn1 pairs at 8.75 Å and all at 9.56 Å", "energy_meV_per_magnetic_atom": 0.0}, {"order": "parallel spins", "energy_meV_per_magnetic_atom": 0}, {"order": "spins opposed in none of the Mn1–Mn2 pairs at 2.92 Å, none of the Mn1–Mn1 pairs at 8.75 Å and all at 9.56 Å", "energy_meV_per_magnetic_atom": 0.0}, {"order": "spins opposed in all of the Mn1–Mn2 pairs at 2.92 Å, none of the Mn1–Mn1 pairs at 8.75 Å and none at 9.56 Å", "energy_meV_per_magnetic_atom": 4.1}]}, "ground_state": {"method": "r²SCAN+U", "program": "dft", "energy_above_hull_meV_per_atom": 47}, "notes_on_the_results": {"notes": ["By their coarse meshes of k-points, the list's energies can be several meV off.", "The crystal's relaxation moved far from the starting structure.", "The magnetic order is undecided, since the lowest states are too close to rank with confidence. One of them has opposed spins and no net moment, and the values are for another.", "This is the lowest state found from 17 collinear starts. The list's distances and energies, per Mn, are from rougher runs with fewer k-points, on the structure relaxed from parallel spins. With the full k-points, and relaxed only where that promised a gain, the best other state lies within 0.1 meV per Mn of it. The gap depends on the order: in r²SCAN+U and on the same k-points, another state, with opposed spins and no net moment, has a gap that is 0.07 eV wider. The list leaves out further states, from 0.0 up.", "The electrons with a U may settle in several states, and this is the lowest that a search found in this cell."]}}